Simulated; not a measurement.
{"formula": "Rb2LiNp3O12", "space_group": "R-3m", "property": "electric field gradients and quadrupole couplings", "method": {"name": "r²SCAN", "program": "dft", "known_error": "In our tests on 74 crystals, 83 quadrupole couplings of various elements lay typically 10% from the measured ones, and within 25% four times in five, though small ones can be far off."}, "notes": ["The gradients are for atoms at rest. Vzz is the tensor's principal value of largest size. A coupling is the size of eQVzz/h, for the isotope's tabulated quadrupole moment Q (Stone, IAEA, INDC(NDS)-0833, 2021). A site's number counts its element's sites in the structure's order. The gradients are calculated with harder PAW data than usual, which can change the gradients at elements other than Np by about a tenth.", "Spin–orbit coupling is left out, which can move the gradients at and beside Np. In our tests it moved some heavy elements' by next to nothing, and Bi's in Bi₂Se₃ by over half.", "The remaining notes are on the crystal's structure and ground state.", "Where empty 5f levels set the gap, that in r²SCAN can be far narrower than a hybrid functional's, and we haven't tested it against measurement.", "With spin–orbit coupling a gap in r²SCAN is usually too narrow, so it needn't be nearer the real one than the gap without."], "caution": "Some of these results are doubtful; see the notes after them.", "structure": {"cell": {"a": 7.872, "c": 17.176}, "sites": [["Rb", "6c", 0, 0, 0.376], ["Li", "3a", 0, 0, 0], ["Np", "9d", 0.5, 0, 0.5], ["O", "18h", 0.1302, 0.8698, 0.1936], ["O", "18h", 0.1279, 0.8721, 0.9341]], "relaxed_in": "r²SCAN", "starting_structure": "a calculated one from the Alexandria database"}, "values": {"sites": {"Rb": {"Vzz_1e21_V_per_m2": 0.8, "asymmetry": 0.0, "isotope": "87Rb", "quadrupole_coupling_size_MHz": 2.58, "highest_NQR_line_MHz": 1.29}, "Li": {"Vzz_1e21_V_per_m2": 0.034, "asymmetry": 0.0, "isotope": "7Li", "quadrupole_coupling_size_MHz": 0.033, "highest_NQR_line_MHz": 0.016}, "Np": {"Vzz_1e21_V_per_m2": 118, "asymmetry": 0.19, "Vzz_axis": "towards a neighbouring O"}, "O1": {"Vzz_1e21_V_per_m2": 3.36, "asymmetry": 0.94, "isotope": "17O", "quadrupole_coupling_size_MHz": 2.08, "highest_NQR_line_MHz": 0.556}, "O2": {"Vzz_1e21_V_per_m2": 3.03, "asymmetry": 0.16, "isotope": "17O", "quadrupole_coupling_size_MHz": 1.88, "highest_NQR_line_MHz": 0.56}}}, "ground_state": {"method": "r²SCAN", "program": "dft", "energy_above_hull_meV_per_atom": 53, "magnetic_order": "none"}, "notes_on_the_results": {"notes": ["Where the asymmetry is near 1, Vzz's sign and axis say little."]}, "run_times": {"this_property": ["r²SCAN single point with electric field gradients (18 atoms, 5×5×5 k-mesh, 800 eV cutoff): 71 s on 4 vCPUs (Intel Xeon)."]}}